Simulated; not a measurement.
{"formula": "BaMgO2", "space_group": "P4/nmm", "property": "point defect", "of": {"defect": "interstitial Ba"}, "method": {"name": "HSE06 supercell at one k-point, with the atoms held where r²SCAN left them after a search in PBEsol, and corrected for its size", "program": "VASP 6.6.1, with our DFT code for the band gap and the permittivities, and pydefect 0.10.1 for the correction"}, "notes": ["Charges from +2 to 0 were calculated, in a supercell of 64 atoms whose images lie 11.1 Å apart. There, at one mean-value k-point, away from Γ, VASP relaxed six defect structures with PBEsol, and then, with r²SCAN, the best at each charge that the defect held. A relaxation stops, often at its first step in the second functional, once it is predicted to gain under 4 meV more in the first or 8 meV in the second, and that gain is counted. One that runs out of steps may have up to 50 meV left. The size correction (after Kumagai and Oba) uses a static permittivity of 19.3 to 19.4 by axis.", "Only its likeliest places were calculated, so a lower one may have been missed. Only the nearest neighbours are listed, so longer bonds may be left out.", "The remaining notes are on the crystal's structure and ground state.", "The gap in r²SCAN is typically 20 to 30% too narrow, by our tests."], "caution": "Some of these results are doubtful; see the notes after them.", "values": {"host_band_gap_eV": 4.19, "stable_charges": [2, 1, 0], "further_charges_may_be_stable": true, "transition_levels": [{"charges": "+2/+1", "above_valence_band_eV": 4.09, "below_conduction_band_eV": 0.1}, {"charges": "+1/0", "above_valence_band_eV": null, "below_conduction_band_eV": null}]}, "structure": {"origin_choice": 2, "cell": {"a": 3.935, "c": 7.799}, "sites": [["Ba", "2c", 0.25, 0.25, 0.3227], ["Mg", "2c", 0.25, 0.25, 0.921], ["O", "2a", 0.75, 0.25, 0], ["O", "2c", 0.25, 0.25, 0.6609]], "relaxed_in": "r²SCAN", "starting_structure": "a calculated one from the Alexandria database"}, "ground_state": {"method": "r²SCAN", "program": "our DFT code", "energy_above_hull_meV_per_atom": 35, "magnetic_order": "none"}, "notes_on_the_results": {"notes": ["VASP then ran HSE06 on four of the defect's structures and on the perfect cell, with the atoms held. Those are the states that were stable in r²SCAN or might become so, and the hybrid hasn't tested any other charge. The valence-band top is the perfect cell's highest level, moved by r²SCAN's step from its k-point to the true top, and the gap of 4.2 eV is HSE06's by our DFT code.", "As the Fermi level rises through the gap, the defect's charge goes from +2 to +1, then 0. (+2/+1) lies 4.09 eV above the valence-band top and 0.10 eV below the conduction-band bottom. (+1/0) isn't settled: at a charge of 0, a further electron may well be held like the one before it, but this method can't show by how much. It isn't known whether the defect can turn negative.", "Counting from the valence-band top, the study from r²SCAN's energies, in the same gap, has (+2/+1) at 3.98 eV; (+1/0) not settled. That study's energy at a charge of +1 isn't plain r²SCAN's, whose self-interaction tends to spread a carrier. The trapped electron's energy is taken from its orbital, as calculated in the same structure without that carrier. Not all of that study's levels are settled.", "At a charge of +2, it has 4 O at 2.43 Å. At a charge of +1, with one unpaired electron, it has 4 O at 2.46 Å and 4 Ba at 2.99 Å.", "These further numbers aren't settled. By HSE06's own states, at +2, +1 and 0, (+1/0) lies 0.16 eV inside the conduction band.", "HSE06 often makes so wide a gap too narrow, by a few tenths of an eV or, in the widest, by over 2 eV, so levels may lie further from one edge or both than is given, and one just inside the true gap may be missed."], "on_the_method": {"known_error": "This sort of defect wasn't checked systematically, but donors' levels deeper than 0.1 eV were 0.3 eV from measured ones on average, and anion vacancies' 0.5 eV."}}, "run_times": {"this_property": ["Our DFT code, r²SCAN single point (8 atoms, 64 k-points): 3 s on 4 vCPUs (AMD EPYC).", "Our DFT code, HSE06 single point with band energies (8 atoms, 75 k-points, bands at 3 k-points): 34 s on 16 vCPUs (Intel Xeon).", "Our DFT code, r²SCAN single point with band energies (8 atoms, 144 k-points, bands at 4 k-points): 4 s on 4 vCPUs (AMD EPYC).", "Our DFT code, r²SCAN DFPT Γ-point phonons, permittivity and Born charges with their ground state (8 atoms, 64 k-points, further k-points of its own for the field's response): 36 s on 4 vCPUs (AMD EPYC).", "pydefect, finite-size charge corrections, 13 runs: 2 to 3 s each on 4 vCPUs, summing to 27 s.", "Its runs, timed or not, include those on the perfect crystal, and the semilocal search for the defect's structures."]}}